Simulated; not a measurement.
{"subject": "Diffusion of Ru in place of Co, with one Co vacancy, along the Σ11 (113)[1-10] symmetric tilt boundary of CoSi2 (fluorite)", "series": ["Vacancies, alone or with a guest, diffusing along the Σ11 (113)[1-10] symmetric tilt boundary of CoSi2 (fluorite), in which the moving element changes", "Diffusion of Ru in place of Co, with one Co vacancy, along grain boundaries of CoSi2 (fluorite), in which the boundary changes"], "method": "Plane-wave PAW r²SCAN, at a cutoff of 510 eV, with no spin–orbit coupling, zero-point energy, tunnelling or entropy. The periodic cell has 180 sites and one defect, 8.4 Å from its images. Its size is fixed, as are the atoms at its second boundary, 12.1 Å away. The perfect crystal's cell has 96 sites, and meshes that are about as dense. A learned potential proposed the defect's forms and the hops between them, some of several atoms at once, within about 4.5 Å of the boundary. An optimiser of ours then relaxed on r²SCAN's forces the forms that might be lowest, and the forms and saddles of the lowest routes, aiming at 0.03 eV/Å, on 4 k-points and with a Gaussian smearing of 0.25 eV. Those runs had no spin. It passed by those of the host's hops that the potential, corrected by the case's DFT results, put about 0.3 eV or more under their route's top. For some lesser hop it found only a path that stays under the route's top, and no saddle. Hops in which atoms pass from site to site in a ring round the cell, or that take an antisite about half its width from the rest of the defect, were left out. Each relaxed hop was traced from end to end, in steps that move no atom by more than about 1 Å, so a short one may have no points but its ends and its top. No frequencies were calculated. Each energy is a single point on 25 k-points, with a search for lower electronic states, extrapolated from a smearing of 0.15 eV. There the program solves a few k-points and interpolates to the rest, and the search's trials take a coarser mesh. The other methods are such single points on r²SCAN's deciding structures, on 25 k-points, scaled to their own volume of CoSi2: PBEsol (390 eV, lengths × 0.9993) and RPBE (390 eV, lengths × 1.0144). Lengths, charges and moments are r²SCAN's. A route is a chain of hops that carries Ru on without end, at least partly along the named direction, and its migration barrier is its highest point over that defect's lowest form. A guest and its vacancy or extra atom travel together, within about half the cell's width, so routes on which they part are left out. Of the host's atoms only Co was sent from site to site, so forms and routes with antisites weren't sought, though any that turned up count. They could raise or lower the barrier. Each migration barrier counts from the lowest state in its own cell, so where the boundary binds the mover it can have a higher one than the crystal and still carry more.", "known_errors": "In random cases without a gap, a second search, twice as hard and on another potential, changed the easiest direction's value by 0.03 eV on average (2% of the mean value), and by over 0.1 eV in 4 of 32, and the other direction's by 0.02 eV on average (1% of the mean value), and by over 0.1 eV in 3 of 32. In tests, mostly of metals' grain boundaries, a new search in a cell of about twice the area changed the easiest direction's value by 0.15 eV on average (8% of the mean value), and by over 0.1 eV in 7 of 12, and the other direction's by 0.13 eV on average (6% of the mean value), and by over 0.1 eV in 3 of 11. One ordered boundary or interface at 0 K isn't a real one, which is more disordered and has many routes. ", "lab_check": "Too few measurements could be compared to pass or fail our migration barriers in conducting compounds. The mean error of r²SCAN was 1.56 eV for 3 loosely measured activation energies of guests in films of TiN (205% of their size, with all of ours too high). Such measurements disagree widely, and a film may have open gaps between its grains.", "clean_boundary": {"method": "r²SCAN", "crystal": "fluorite", "sigma": 11, "disorientation_deg": 50.48, "energy_J_m2": 1.024, "excess_volume_A": 0.06, "roomiest_hole_radius_A": 2.29, "roomiest_hole_radius_in_the_bulk_A": 2.3, "repeat_in_coincidence_cells": 2, "found_by": "A search of 2,272 trials on interatomic potentials, ranked by the learned PET-MAD, varied the grains' slide, the boundary's number of atoms and its repeat, at the crystal's composition. r²SCAN relaxed the lowest candidates, and this is the lowest of those that ended soundly, or the simplest that ties with it."}, "doubts": ["At the boundary a lone Co vacancy's lowest route passes through antisites in r²SCAN. Those weren't sought systematically beside the guest, so the guest's barrier may be too high, and its values don't compare with that vacancy's.", "Some of these results are doubtful; see the notes after them."], "in_the_perfect_crystal": [{"defect": "Ru in place of Co, with one Co vacancy", "searched": {"PET-MAD": {"starts": 108, "forms": 41, "paths": 270}, "r²SCAN": {"forms": 5, "paths": 3, "further_tops_looked_at": 3}}, "forms": [{"form": "A", "Ru": {"neighbours_A": {"Si": [2.34, 2.36, 2.36, 2.4, 2.48, 2.51, 2.52, 2.63]}, "next_atom_beyond_those_A": 3.25, "Voronoi_volume_A3": 13.0, "from_the_nearest_Co_site_A": 0.42, "Bader_charge_e": -1.32}, "emptiest_Co_site_before_it_was_emptied": {"neighbours_A": {"Si": [2.3, 2.3, 2.3, 2.3, 2.3, 2.3, 2.3, 2.3]}, "next_atom_beyond_those_A": 3.76, "Voronoi_volume_A3": 10.6}, "nearest_atom_to_that_site_now_A": 1.72, "Ru_to_that_A": 3.48, "over_the_lowest_form_eV": {"r²SCAN": 0.0}}, {"form": "B", "Ru": {"neighbours_A": {"Si": [2.36, 2.37, 2.41, 2.41, 2.41, 2.41, 2.45, 2.46]}, "next_atom_beyond_those_A": 3.69, "Voronoi_volume_A3": 12.1, "from_the_nearest_Co_site_A": 0.14, "Bader_charge_e": -1.53}, "emptiest_Co_site_before_it_was_emptied": {"neighbours_A": {"Si": [2.3, 2.3, 2.3, 2.3, 2.3, 2.3, 2.3, 2.3]}, "next_atom_beyond_those_A": 3.76, "Voronoi_volume_A3": 10.6}, "nearest_atom_to_that_site_now_A": 2.17, "Ru_to_that_A": 3.62, "over_the_lowest_form_eV": {"r²SCAN": 0.01}}, {"form": "C", "Ru": {"neighbours_A": {"Si": [2.29, 2.29, 2.44, 2.44, 2.44, 2.44, 2.62, 2.62], "Co": [2.65, 2.65, 2.72, 2.72]}, "next_atom_beyond_those_A": 4.24, "Voronoi_volume_A3": 11.5, "from_the_nearest_Co_site_A": 2.52, "Bader_charge_e": -1.15}, "emptiest_Co_site_before_it_was_emptied": {"neighbours_A": {"Si": [2.3, 2.3, 2.3, 2.3, 2.3, 2.3, 2.3, 2.3]}, "next_atom_beyond_those_A": 3.76, "Voronoi_volume_A3": 10.6}, "nearest_atom_to_that_site_now_A": 2.27, "Ru_to_that_A": 2.52, "over_the_lowest_form_eV": {"r²SCAN": 0.7}}], "main_hops": [{"hop": 1, "between_forms": ["A", "one that isn't listed"], "atoms_that_move_A": [["Co", 2.6]], "Co_at_the_top": {"neighbours_A": {"Si": [2.12, 2.15, 2.16, 2.18]}, "next_atom_beyond_those_A": 2.73, "Voronoi_volume_A3": 13.2, "Bader_charge_e": -0.82}, "top_over_the_lowest_form_eV": {"r²SCAN": 2.35}}, {"hop": 2, "between_forms": ["B", "C"], "atoms_that_move_A": [["Ru", 2.42]], "Ru_at_the_top": {"neighbours_A": {"Si": [2.25, 2.25, 2.25, 2.25]}, "next_atom_beyond_those_A": 2.8, "Voronoi_volume_A3": 14.1, "Bader_charge_e": -1.32}, "top_over_its_two_ends_eV": {"r²SCAN": [2.37, 1.69]}, "top_over_the_lowest_form_eV": {"r²SCAN": 2.39}}], "lowest_route_in_any_direction": {"hops_in_a_repeat": 12, "repeat_A": 3.76, "highest_hop": 2, "migration_barrier_eV": {"r²SCAN": 2.39, "PBEsol": 2.31, "RPBE": 2.17}}}], "at_the_boundary": [{"defect": "Ru in place of Co, with one Co vacancy", "searched": {"PET-MAD": {"starts": 651, "forms": 456, "paths": 343}, "r²SCAN": {"forms": 33, "paths": 29, "further_tops_looked_at": 13}}, "forms": [{"form": "A", "Ru": {"height_A": 0.05, "neighbours_A": {"Si": [2.46, 2.49, 2.51, 2.51, 2.51, 2.53, 2.56, 2.59, 2.62], "Co": [2.78]}, "next_atom_beyond_those_A": 3.63, "Voronoi_volume_A3": 13.2, "from_the_nearest_Co_site_A": 0.14}, "emptiest_Co_site_before_it_was_emptied": {"height_A": 1.31, "neighbours_A": {"Si": [2.29, 2.31, 2.32, 2.34, 2.35, 2.39, 2.47], "Co": [2.54, 2.62, 2.64, 2.73, 2.73]}, "next_atom_beyond_those_A": 3.49, "Voronoi_volume_A3": 10.9}, "nearest_atom_to_that_site_now_A": 2.18, "Ru_to_that_A": 2.83, "host_atoms_well_off_their_sites": 1, "over_the_lowest_form_eV": {"r²SCAN": 0.0}}, {"form": "B", "Ru": {"height_A": 0.02, "neighbours_A": {"Si": [2.45, 2.5, 2.5, 2.51, 2.51, 2.53, 2.56, 2.61, 2.62], "Co": [2.8]}, "next_atom_beyond_those_A": 3.63, "Voronoi_volume_A3": 13.2, "from_the_nearest_Co_site_A": 0.06}, "emptiest_Co_site_before_it_was_emptied": {"height_A": 1.31, "neighbours_A": {"Si": [2.29, 2.31, 2.32, 2.34, 2.35, 2.39, 2.47], "Co": [2.54, 2.62, 2.64, 2.73, 2.73]}, "next_atom_beyond_those_A": 3.49, "Voronoi_volume_A3": 10.9}, "nearest_atom_to_that_site_now_A": 2.19, "Ru_to_that_A": 2.76, "host_atoms_well_off_their_sites": 1, "over_the_lowest_form_eV": {"r²SCAN": 0.04}}, {"form": "C", "Ru": {"height_A": 0.1, "neighbours_A": {"Si": [2.44, 2.45, 2.46, 2.54, 2.55, 2.55, 2.56, 2.62, 2.67], "Co": [2.99]}, "next_atom_beyond_those_A": 3.75, "Voronoi_volume_A3": 13.5, "from_the_nearest_Co_site_A": 0.1}, "emptiest_Co_site_before_it_was_emptied": {"height_A": 1.31, "neighbours_A": {"Si": [2.29, 2.31, 2.32, 2.34, 2.35, 2.39, 2.47], "Co": [2.54, 2.62, 2.64, 2.73, 2.73]}, "next_atom_beyond_those_A": 3.49, "Voronoi_volume_A3": 10.9}, "nearest_atom_to_that_site_now_A": 2.13, "Ru_to_that_A": 2.75, "host_atoms_well_off_their_sites": 1, "over_the_lowest_form_eV": {"r²SCAN": 0.52}}, {"form": "D", "Ru": {"height_A": 1.15, "neighbours_A": {"Si": [2.38, 2.41, 2.41, 2.42, 2.42, 2.47, 2.5], "Co": [2.63, 2.66, 2.66, 2.82, 2.83]}, "next_atom_beyond_those_A": 3.27, "Voronoi_volume_A3": 12.1, "from_the_nearest_Co_site_A": 2.56}, "emptiest_Co_site_before_it_was_emptied": {"height_A": 1.31, "neighbours_A": {"Si": [2.29, 2.31, 2.32, 2.34, 2.35, 2.39, 2.47], "Co": [2.54, 2.62, 2.64, 2.73, 2.73]}, "next_atom_beyond_those_A": 3.49, "Voronoi_volume_A3": 10.9}, "nearest_atom_to_that_site_now_A": 2.11, "Ru_to_that_A": 4.49, "over_the_lowest_form_eV": {"r²SCAN": 0.67}}, {"form": "E", "Ru": {"height_A": 1.15, "neighbours_A": {"Si": [2.38, 2.41, 2.41, 2.42, 2.42, 2.47, 2.5], "Co": [2.63, 2.66, 2.67, 2.82, 2.82]}, "next_atom_beyond_those_A": 3.28, "Voronoi_volume_A3": 12.1, "from_the_nearest_Co_site_A": 2.47}, "emptiest_Co_site_before_it_was_emptied": {"height_A": 1.31, "neighbours_A": {"Si": [2.29, 2.31, 2.32, 2.34, 2.35, 2.39, 2.47], "Co": [2.54, 2.62, 2.64, 2.73, 2.73]}, "next_atom_beyond_those_A": 3.49, "Voronoi_volume_A3": 10.9}, "nearest_atom_to_that_site_now_A": 2.12, "Ru_to_that_A": 6.88, "over_the_lowest_form_eV": {"r²SCAN": 0.68}}, {"form": "F", "Ru": {"height_A": 2.67, "neighbours_A": {"Si": [2.32, 2.39, 2.42, 2.42, 2.5, 2.55, 2.56, 2.57], "Co": [2.62, 2.62, 2.66, 2.67, 2.79, 2.89]}, "next_atom_beyond_those_A": 3.95, "Voronoi_volume_A3": 11.0, "from_the_nearest_Co_site_A": 2.61}, "emptiest_Co_site_before_it_was_emptied": {"height_A": 1.31, "neighbours_A": {"Si": [2.29, 2.31, 2.32, 2.34, 2.35, 2.39, 2.47], "Co": [2.54, 2.62, 2.64, 2.73, 2.73]}, "next_atom_beyond_those_A": 3.49, "Voronoi_volume_A3": 10.9}, "nearest_atom_to_that_site_now_A": 1.94, "Ru_to_that_A": 3.74, "over_the_lowest_form_eV": {"r²SCAN": 1.15}}, {"form": "G", "Ru": {"height_A": 2.26, "neighbours_A": {"Si": [2.26, 2.38, 2.39, 2.39, 2.42, 2.42, 2.53], "Co": [2.67]}, "next_atom_beyond_those_A": 3.13, "Voronoi_volume_A3": 13.0, "from_the_nearest_Co_site_A": 0.55}, "emptiest_Co_site_before_it_was_emptied": {"height_A": 1.31, "neighbours_A": {"Si": [2.29, 2.31, 2.32, 2.34, 2.35, 2.39, 2.47], "Co": [2.54, 2.62, 2.64, 2.73, 2.73]}, "next_atom_beyond_those_A": 3.49, "Voronoi_volume_A3": 10.9}, "nearest_atom_to_that_site_now_A": 2.11, "Ru_to_that_A": 5.85, "host_atoms_well_off_their_sites": 1, "over_the_lowest_form_eV": {"r²SCAN": 2.29}}, {"form": "H", "Ru": {"height_A": 1.24, "neighbours_A": {"Si": [2.3, 2.35, 2.39, 2.39, 2.45, 2.48, 2.65], "Co": [2.6, 2.68, 2.7, 2.72, 2.79]}, "next_atom_beyond_those_A": 3.57, "Voronoi_volume_A3": 12.0, "from_the_nearest_Co_site_A": 2.41, "moment_muB": 0.03}, "emptiest_Co_site_before_it_was_emptied": {"height_A": 0.03, "neighbours_A": {"Si": [2.37, 2.4, 2.43, 2.45, 2.46, 2.49, 2.52, 2.56, 2.58], "Co": [2.73]}, "next_atom_beyond_those_A": 3.63, "Voronoi_volume_A3": 12.2}, "nearest_atom_to_that_site_now_A": 2.45, "Ru_to_that_A": 2.74, "host_atoms_well_off_their_sites": 1, "over_the_lowest_form_eV": {"r²SCAN": 2.63}}, {"form": "I", "Ru": {"height_A": 2.61, "neighbours_A": {"Si": [2.41, 2.43, 2.48, 2.5, 2.51, 2.54, 2.6, 2.67], "Co": [2.65, 2.65, 2.77, 2.81, 2.89, 2.96]}, "next_atom_beyond_those_A": 3.76, "Voronoi_volume_A3": 12.3, "from_the_nearest_Co_site_A": 2.39}, "emptiest_Co_site_before_it_was_emptied": {"height_A": 1.31, "neighbours_A": {"Si": [2.29, 2.31, 2.32, 2.34, 2.35, 2.39, 2.47], "Co": [2.54, 2.62, 2.64, 2.73, 2.73]}, "next_atom_beyond_those_A": 3.49, "Voronoi_volume_A3": 10.9}, "nearest_atom_to_that_site_now_A": 1.46, "Ru_to_that_A": 3.59, "host_atoms_well_off_their_sites": 1, "over_the_lowest_form_eV": {"r²SCAN": 3.12}}], "main_hops": [{"hop": 1, "between_forms": ["D", "H"], "atoms_that_move_A": [["Co", 2.84]], "Co_at_the_top": {"height_A": 1.04, "neighbours_A": {"Si": [2.11, 2.12, 2.26]}, "next_atom_beyond_those_A": 2.52, "Voronoi_volume_A3": 14.5, "moment_muB": 1.16}, "top_over_its_two_ends_eV": {"r²SCAN": [2.93, 0.97]}, "top_over_the_lowest_form_eV": {"r²SCAN": 3.6}}, {"hop": 2, "between_forms": ["one that isn't listed", "one that isn't listed"], "atoms_that_move_A": [["Co", 2.57], ["Co", 2.36], ["Si", 1.96]], "Co_at_the_top": {"height_A": 1.9, "neighbours_A": {"Si": [2.1, 2.13, 2.35, 2.41, 2.42, 2.42], "Co": [2.35]}, "next_atom_beyond_those_A": 2.98, "Voronoi_volume_A3": 12.5}, "top_over_the_lowest_form_eV": {"r²SCAN": 3.6}}, {"hop": 3, "between_forms": ["C", "E"], "atoms_that_move_A": [["Co", 3.0], ["Ru", 2.82]], "Ru_at_the_top": {"height_A": 0.34, "neighbours_A": {"Si": [2.28, 2.31, 2.42, 2.52, 2.61], "Co": [2.35, 2.79]}, "next_atom_beyond_those_A": 2.9, "Voronoi_volume_A3": 13.5, "moment_muB": 0.14}, "top_over_its_two_ends_eV": {"r²SCAN": [3.12, 2.96]}, "top_over_the_lowest_form_eV": {"r²SCAN": 3.64}}, {"hop": 4, "between_forms": ["G", "I"], "atoms_that_move_A": [["Ru", 2.75], ["Si", 0.96]], "Ru_at_the_top": {"height_A": 2.57, "neighbours_A": {"Si": [2.21, 2.33, 2.34, 2.44, 2.58], "Co": [2.56, 2.69]}, "next_atom_beyond_those_A": 2.91, "Voronoi_volume_A3": 14.0}, "top_over_its_two_ends_eV": {"r²SCAN": [2.13, 1.31]}, "top_over_the_lowest_form_eV": {"r²SCAN": 4.43}}, {"hop": 5, "between_forms": ["I", "F"], "atoms_that_move_A": [["Co", 2.18]], "Co_at_the_top": {"height_A": 0.93, "neighbours_A": {"Si": [2.05, 2.19, 2.2, 2.38, 2.54, 2.6]}, "next_atom_beyond_those_A": 2.75, "Voronoi_volume_A3": 12.3}, "top_over_its_two_ends_eV": {"r²SCAN": [1.39, 3.36]}, "top_over_the_lowest_form_eV": {"r²SCAN": 4.51}}], "lowest_route_along_[1-10]": {"hops_in_a_repeat": 12, "repeat_A": {"[1-10]": 7.52, "[33-2]": 0.0}, "highest_hop": 3, "migration_barrier_eV": {"r²SCAN": 3.64, "PBEsol": 3.51, "RPBE": 3.17}}, "lowest_route_along_[33-2]": {"hops_in_a_repeat": 19, "repeat_A": {"[1-10]": 1.88, "[33-2]": 6.23}, "highest_hop": 5, "migration_barrier_eV": {"r²SCAN": 4.51, "PBEsol": 4.02, "RPBE": 3.83}}}], "result": {"in the perfect crystal": {"migration_barrier_eV": {"r²SCAN": 2.39, "PBEsol": 2.31, "RPBE": 2.17}}, "along [1-10]": {"migration_barrier_eV": {"r²SCAN": 3.64, "PBEsol": 3.51, "RPBE": 3.17}}, "along [33-2]": {"migration_barrier_eV": {"r²SCAN": 4.51, "PBEsol": 4.02, "RPBE": 3.83}}, "segregation_energy_eV_negative_if_bound": {"r²SCAN": -3.09, "PBEsol": -2.77, "RPBE": -2.59}, "easiest_top_over_the_lowest_state_in_the_perfect_crystal_eV": {"r²SCAN": 0.55, "PBEsol": 0.74, "RPBE": 0.58}, "easiest_direction_less_the_perfect_crystal_eV": {"r²SCAN": 1.26, "PBEsol": 1.2, "RPBE": 1.0}, "agreement": "The methods agree on the sign. In r²SCAN, PBEsol and RPBE the migration barrier is higher along the boundary. They span 0.26 eV, or 21% of the largest.", "with_the_segregation_energy_counted": {"about": "That difference plus the segregation energy is the change in the activation energy of the flux that this defect carries, while it's dilute and in equilibrium with the perfect crystal. A strongly bound one soon fills its sites, and then gains less. Another defect may carry more.", "easiest_direction_less_the_perfect_crystal_eV": {"r²SCAN": -1.84, "PBEsol": -1.57, "RPBE": -1.59}, "agreement": "The methods agree on the sign. In r²SCAN, PBEsol and RPBE that flux has a lower activation energy along the boundary. They span 0.27 eV, or 15% of the largest."}, "log10_rates": {"about": "The common logarithm of (kT/h) exp(−E/kT), per second, with that migration barrier as E. The prefactor is assumed, and entropies and correlation are left out, so it may be off by a few powers of ten. It's for a defect that is already there.", "at_100_C": {"easiest direction": {"r²SCAN": -36.3, "PBEsol": -34.5, "RPBE": -29.9, "spread": 6.4}, "perfect crystal": {"r²SCAN": -19.4, "PBEsol": -18.3, "RPBE": -16.4, "spread": 3.0}}, "at_400_C": {"easiest direction": {"r²SCAN": -14.1, "PBEsol": -13.1, "RPBE": -10.6, "spread": 3.5}, "perfect crystal": {"r²SCAN": -4.7, "PBEsol": -4.1, "RPBE": -3.1, "spread": 1.6}}}}, "structures": {"of": "Ru in place of Co, with one Co vacancy, at the boundary, relaxed in r²SCAN", "cell_A": [[9.3966, 6.233, 0.0], [-5.638, 6.233, 0.0], [0.0, 0.0, 24.167]], "boundary_at_z_A": 12.08, "symbols": "Si Si Si Si Si Si Si Si Si Si Si Si Si Si Si Si Si Si Si Si Co Co Co Co Co Co Si Si Si Si Si Si Si Si Si Si Si Si Si Si Si Si Si Si Si Si Si Si Si Si Si Si Si Si Si Si Si Si Si Si Si Si Si Si Si Si Si Si Si Si Si Si Si Si Si Si Si Si Si Si Si Si Si Si Si Si Si Si Si Si Si Si Si Si Si Si Si Si Si Si Si Si Si Si Si Si Si Si Si Si Si Si Si Si Si Si Si Si Si Si Si Si Si Si Si Si Co Co Co Co Co Co Co Co Co Co Co Co Co Co Co Co Co Co Co Co Co Co Co Co Co Co Co Co Co Co Co Co Co Co Co Co Co Co Co Co Co Co Co Co Co Co Co Co Co Co Co Co Ru", "lowest_form_A": [[5.77, 3.02, 0.04], [1.75, 3.0, 0.04], [3.74, 4.72, 1.1], [7.53, 4.78, 1.14], [3.75, 0.21, 1.38], [7.53, 0.15, 1.49], [1.9, 6.19, 22.57], [3.75, 0.09, 22.69], [7.52, 4.69, 23.04], [3.75, 4.53, 23.04], [7.65, 9.26, 0.04], [3.63, 9.23, 0.04], [5.62, 10.95, 1.1], [9.41, 11.02, 1.14], [5.63, 6.44, 1.38], [9.41, 6.39, 1.49], [3.78, 12.42, 22.57], [5.63, 6.33, 22.69], [9.4, 10.92, 23.04], [5.63, 10.76, 23.04], [7.51, 2.23, 22.85], [1.81, 0.6, 24.09], [5.7, 0.65, 24.14], [9.39, 8.46, 22.85], [3.69, 6.83, 24.09], [7.58, 6.89, 24.14], [5.64, 1.8, 2.28], [1.88, 1.76, 2.29], [3.76, 3.48, 3.28], [7.51, 3.48, 3.29], [1.88, 5.18, 4.06], [5.64, 5.19, 4.06], [1.89, 0.64, 4.74], [5.63, 0.64, 4.72], [3.76, 2.31, 5.54], [7.52, 2.31, 5.55], [1.87, 4.04, 6.45], [5.64, 4.04, 6.43], [3.75, 5.72, 7.26], [7.52, 5.72, 7.27], [7.51, 1.16, 7.94], [3.76, 1.17, 7.96], [1.89, 2.87, 8.74], [5.64, 2.82, 8.67], [7.6, 4.57, 9.67], [3.68, 4.57, 9.68], [7.53, -0.11, 10.61], [5.61, 6.28, 10.47], [1.9, 1.65, 10.93], [5.64, 1.52, 10.95], [3.88, 3.24, 12.11], [7.41, 3.16, 12.11], [5.64, 1.47, 13.23], [1.88, 1.56, 13.18], [5.61, 6.16, 13.62], [1.92, 6.05, 13.49], [3.76, 4.48, 14.37], [7.52, 4.46, 14.39], [5.65, 2.78, 15.37], [1.89, 2.78, 15.37], [7.52, 1.06, 16.15], [3.76, 1.07, 16.14], [7.52, 5.62, 16.81], [3.76, 5.6, 16.84], [5.63, 3.93, 17.65], [1.88, 3.94, 17.63], [7.52, 2.2, 18.52], [3.76, 2.19, 18.53], [5.64, 0.52, 19.34], [1.87, 0.52, 19.33], [1.87, 5.06, 20.04], [5.65, 5.06, 20.04], [7.51, 3.39, 20.76], [3.76, 3.35, 20.83], [1.95, 1.63, 21.77], [5.56, 1.65, 21.78], [7.52, 8.03, 2.29], [3.76, 8.0, 2.29], [5.65, 9.72, 3.28], [9.39, 9.72, 3.29], [3.76, 11.42, 4.06], [7.52, 11.42, 4.06], [3.76, 6.87, 4.74], [7.51, 6.88, 4.74], [5.64, 8.55, 5.55], [9.4, 8.55, 5.56], [3.77, 10.27, 6.44], [7.52, 10.28, 6.46], [5.66, 11.95, 7.26], [9.39, 11.94, 7.28], [9.4, 7.41, 7.94], [5.64, 7.4, 7.95], [3.74, 9.12, 8.73], [7.52, 9.11, 8.73], [9.39, 10.8, 9.76], [5.64, 10.83, 9.76], [9.43, 6.18, 10.56], [7.52, 12.37, 10.59], [3.74, 7.89, 10.93], [7.52, 7.91, 10.91], [5.64, 9.49, 12.06], [9.43, 9.45, 12.06], [7.51, 7.85, 13.18], [3.78, 7.79, 13.18], [7.51, 12.31, 13.51], [3.77, 12.35, 13.53], [5.63, 10.77, 14.33], [9.4, 10.74, 14.34], [7.52, 9.02, 15.37], [3.75, 9.02, 15.36], [9.4, 7.31, 16.13], [5.64, 7.32, 16.12], [9.4, 11.84, 16.8], [5.64, 11.84, 16.83], [7.51, 10.18, 17.63], [3.77, 10.17, 17.64], [9.4, 8.44, 18.51], [5.64, 8.43, 18.53], [7.52, 6.76, 19.33], [3.76, 6.75, 19.33], [3.76, 11.29, 20.04], [7.53, 11.3, 20.04], [9.39, 9.63, 20.76], [5.64, 9.59, 20.82], [3.83, 7.86, 21.77], [7.44, 7.88, 21.78], [5.64, 4.11, 2.03], [1.87, 4.04, 2.05], [3.76, 1.2, 3.45], [7.52, 1.21, 3.48], [3.76, 4.62, 5.26], [7.52, 4.62, 5.27], [1.89, 1.74, 6.75], [5.64, 1.73, 6.72], [5.63, 5.14, 8.5], [1.86, 5.16, 8.53], [7.48, 2.25, 9.99], [3.79, 2.28, 10.0], [3.83, 5.64, 12.02], [5.62, 3.96, 10.74], [3.77, 2.18, 14.12], [7.52, 2.14, 14.13], [5.63, 5.05, 15.58], [1.89, 5.05, 15.55], [5.64, 1.63, 17.34], [1.88, 1.63, 17.34], [7.52, 4.51, 18.81], [3.76, 4.49, 18.86], [3.76, 1.06, 20.59], [7.52, 1.08, 20.59], [1.85, 3.91, 22.08], [5.66, 3.96, 22.1], [7.52, 10.34, 2.03], [3.75, 10.28, 2.06], [5.64, 7.44, 3.46], [9.4, 7.44, 3.48], [5.65, 10.85, 5.26], [9.39, 10.86, 5.27], [3.76, 7.97, 6.76], [7.52, 7.97, 6.75], [7.52, 11.39, 8.54], [3.79, 11.4, 8.51], [9.41, 8.5, 9.97], [5.62, 8.55, 9.97], [9.42, 11.84, 12.06], [5.66, 11.91, 12.03], [5.63, 8.49, 14.13], [9.4, 8.45, 14.13], [7.51, 11.3, 15.55], [3.76, 11.3, 15.56], [7.52, 7.87, 17.34], [3.76, 7.86, 17.34], [9.4, 10.74, 18.81], [5.64, 10.73, 18.86], [5.64, 7.3, 20.59], [9.4, 7.31, 20.59], [3.73, 10.14, 22.08], [7.54, 10.2, 22.09], [7.45, 5.62, 12.04]], "top_of_the_easiest_route_A": [[5.77, 3.02, 0.04], [1.75, 3.0, 0.04], [3.74, 4.72, 1.1], [7.53, 4.78, 1.14], [3.75, 0.21, 1.38], [7.53, 0.15, 1.49], [1.9, 6.19, 22.57], [3.75, 0.09, 22.69], [7.52, 4.69, 23.04], [3.75, 4.53, 23.04], [7.65, 9.26, 0.04], [3.63, 9.23, 0.04], [5.62, 10.95, 1.1], [9.41, 11.02, 1.14], [5.63, 6.44, 1.38], [9.41, 6.39, 1.49], [3.78, 12.42, 22.57], [5.63, 6.33, 22.69], [9.4, 10.92, 23.04], [5.63, 10.76, 23.04], [7.51, 2.23, 22.85], [1.81, 0.6, 24.09], [5.7, 0.65, 24.14], [9.39, 8.46, 22.85], [3.69, 6.83, 24.09], [7.58, 6.89, 24.14], [5.63, 1.79, 2.29], [1.87, 1.76, 2.29], [3.76, 3.48, 3.27], [7.5, 3.48, 3.29], [1.87, 5.18, 4.05], [5.63, 5.19, 4.05], [1.87, 0.64, 4.74], [5.62, 0.63, 4.74], [3.73, 2.31, 5.55], [7.49, 2.31, 5.56], [1.86, 4.03, 6.43], [5.62, 4.04, 6.44], [3.74, 5.71, 7.24], [7.49, 5.71, 7.27], [7.48, 1.18, 7.94], [3.72, 1.17, 7.97], [1.83, 2.88, 8.74], [5.57, 2.87, 8.68], [7.48, 4.62, 9.71], [3.73, 4.6, 9.7], [7.51, 0.02, 10.43], [5.56, 6.14, 10.6], [1.8, 1.54, 10.93], [5.55, 2.49, 11.1], [3.1, 3.46, 12.11], [7.5, 3.36, 12.1], [5.74, 1.52, 13.19], [1.93, 1.33, 13.22], [5.58, 6.1, 13.46], [2.17, 6.35, 13.83], [3.85, 4.42, 14.37], [7.52, 4.57, 14.35], [5.64, 2.79, 15.36], [1.93, 2.67, 15.38], [7.54, 1.07, 16.16], [3.79, 1.05, 16.12], [7.53, 5.63, 16.81], [3.79, 5.62, 16.84], [5.65, 3.94, 17.63], [1.91, 3.91, 17.64], [7.53, 2.21, 18.52], [3.8, 2.19, 18.54], [5.66, 0.53, 19.34], [1.89, 0.52, 19.36], [1.89, 5.06, 20.04], [5.66, 5.07, 20.04], [7.52, 3.4, 20.76], [3.77, 3.36, 20.82], [1.96, 1.63, 21.77], [5.57, 1.65, 21.79], [7.51, 8.03, 2.29], [3.75, 8.0, 2.29], [5.64, 9.71, 3.27], [9.38, 9.71, 3.28], [3.74, 11.41, 4.05], [7.5, 11.42, 4.06], [3.75, 6.87, 4.74], [7.5, 6.87, 4.73], [5.62, 8.54, 5.54], [9.38, 8.54, 5.56], [3.74, 10.27, 6.44], [7.5, 10.25, 6.42], [5.6, 11.94, 7.24], [9.37, 11.93, 7.26], [9.37, 7.39, 7.95], [5.62, 7.39, 7.93], [3.73, 9.1, 8.71], [7.49, 9.07, 8.74], [9.4, 10.81, 9.73], [5.58, 10.71, 9.69], [9.36, 6.11, 10.56], [7.25, 12.39, 10.37], [3.69, 7.9, 10.9], [7.47, 7.83, 10.93], [5.69, 9.43, 12.04], [9.55, 9.08, 12.18], [7.52, 7.71, 13.2], [3.81, 7.95, 13.15], [7.67, 12.23, 13.32], [3.76, 12.14, 13.3], [5.69, 10.73, 14.29], [9.41, 10.43, 14.49], [7.54, 8.95, 15.38], [3.82, 9.1, 15.38], [9.43, 7.3, 16.33], [5.65, 7.32, 16.14], [9.43, 11.83, 16.78], [5.71, 11.83, 16.8], [7.53, 10.18, 17.62], [3.78, 10.2, 17.62], [9.43, 8.45, 18.56], [5.64, 8.44, 18.54], [7.53, 6.75, 19.36], [3.76, 6.76, 19.32], [3.77, 11.3, 20.04], [7.54, 11.3, 20.03], [9.4, 9.64, 20.76], [5.65, 9.6, 20.82], [3.84, 7.86, 21.77], [7.44, 7.88, 21.79], [5.64, 4.1, 2.03], [1.87, 4.04, 2.05], [3.75, 1.2, 3.45], [7.5, 1.2, 3.48], [3.75, 4.61, 5.24], [7.5, 4.61, 5.26], [1.86, 1.74, 6.77], [5.6, 1.72, 6.75], [5.6, 5.16, 8.52], [1.87, 5.15, 8.48], [7.46, 2.34, 9.95], [3.69, 2.29, 10.05], [7.48, 5.68, 12.0], [3.64, 5.81, 12.03], [3.79, 2.15, 14.09], [7.57, 2.31, 14.18], [5.66, 5.08, 15.55], [1.94, 4.97, 15.53], [5.66, 1.62, 17.32], [1.93, 1.61, 17.39], [7.54, 4.51, 18.8], [3.78, 4.5, 18.84], [3.78, 1.06, 20.6], [7.53, 1.08, 20.59], [1.85, 3.91, 22.08], [5.66, 3.97, 22.09], [7.52, 10.34, 2.03], [3.75, 10.28, 2.05], [5.63, 7.43, 3.45], [9.39, 7.43, 3.48], [5.62, 10.84, 5.25], [9.38, 10.84, 5.25], [3.73, 7.97, 6.74], [7.5, 7.96, 6.74], [7.47, 11.34, 8.46], [3.73, 11.37, 8.52], [9.36, 8.47, 10.0], [5.6, 8.45, 9.97], [5.34, 0.35, 11.29], [5.66, 11.77, 11.98], [5.67, 8.44, 14.13], [9.42, 8.06, 14.24], [7.57, 11.26, 15.47], [3.8, 11.42, 15.47], [7.52, 7.88, 17.38], [3.77, 7.89, 17.32], [9.42, 10.76, 18.79], [5.65, 10.74, 18.83], [5.64, 7.3, 20.6], [9.4, 7.31, 20.6], [3.73, 10.14, 22.08], [7.54, 10.2, 22.09], [10.4, 11.22, 12.43]]}, "notes_on_the_results": {"doubts": ["For Ru in place of Co, with one Co vacancy, at the boundary: its route along [1-10] passes a form with an atom on another element's site, and such routes weren't sought systematically.", "For Ru in place of Co, with one Co vacancy, at the boundary: its route along [33-2] passes a form with an atom on another element's site, and such routes weren't sought systematically."]}, "run_times": ["search for forms and paths on the learned potential PET-MAD, 3 runs (179 atoms): 45 to 14,304 s each on 16 vCPUs (AMD EPYC, AMD EPYC 9755, Intel Xeon 6975P-C).", "r²SCAN relaxations of forms, paths and saddles in the DFT code, 25 runs (179 atoms): 11 to 229 s each on one H100.", "force constants on the learned potential PET-MAD, from which DFT's optimiser starts, 18 runs (179 atoms): 48 to 627 s each on 8 vCPUs (AMD EPYC, AMD EPYC 9755, Intel Xeon).", "search for forms and paths on the learned potential PET-MAD, 25 runs (95 to 179 atoms): 2 to 2,717 s each on 8 vCPUs (AMD EPYC, AMD EPYC 9755, Intel Xeon).", "r²SCAN single point, with a search for lower electronic states, in the DFT code, 15 runs (179 to 180 atoms): 55 to 82 s each on one H100.", "PBEsol stresses of the perfect crystal, for its lattice, in the DFT code (3 atoms): 6 s on 16 vCPUs (AMD EPYC).", "PBEsol single point, with a search for lower electronic states, in the DFT code, 6 runs (179 to 180 atoms): 23 to 34 s each on one H100.", "RPBE stresses of the perfect crystal, for its lattice, in the DFT code (3 atoms): 6 s on 16 vCPUs (AMD EPYC).", "RPBE single point, with a search for lower electronic states, in the DFT code, 5 runs (179 atoms): 23 to 29 s each on one H100.", "RPBE single point, with a search for lower electronic states, in the DFT code (180 atoms): 26 s on one H200.", "r²SCAN relaxations of forms, paths and saddles in the DFT code, 8 runs (95 atoms): 110 to 650 s each on 8 vCPUs (AMD EPYC 9755).", "r²SCAN single point, with a search for lower electronic states, in the DFT code, 6 runs (95 to 96 atoms): 340 to 807 s each on 8 vCPUs (AMD EPYC, AMD EPYC 9755).", "PBEsol single point, with a search for lower electronic states, in the DFT code, 5 runs (95 to 96 atoms): 149 to 233 s each on 8 vCPUs (AMD EPYC, AMD EPYC 9755).", "RPBE single point, with a search for lower electronic states, in the DFT code, 5 runs (95 to 96 atoms): 137 to 284 s each on 8 vCPUs (AMD EPYC, AMD EPYC 9755)."]}